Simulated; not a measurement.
{"formula": "Ag2HfF6", "space_group": "P-62m", "property": "piezoelectric response", "method": {"name": "r²SCAN, from the Berry phases and stresses of strained cells, the Born charges and the vibrations at Γ, at 0 K", "program": "dft", "known_error": "In our tests of r²SCAN on three crystals like wurtzite, d₃₃ was 2 to 20% from the measured one, and a soft crystal's coefficients, or those whose electrons' and atoms' parts largely cancel, can be much further off."}, "notes": ["The coefficients are the independent ones of one domain, in Voigt's notation, with x along a and y in the plane of a and b. e is for a held strain, and d for a free crystal. Both change sign in the inverted crystal.", "The values leave out spin–orbit coupling.", "The remaining notes are on the crystal's structure and ground state.", "r²SCAN puts Cu's and Ag's filled d levels too high, so such a compound's gap is typically 1 to 2 eV too narrow, and can close.", "With spin–orbit coupling a gap in r²SCAN is usually too narrow, so it needn't be nearer the real one than the gap without."], "caution": "The crystal's structure or ground state is in some doubt; see the notes after the results.", "values": {"largest_longitudinal_e_C_per_m2": 0.31, "largest_longitudinal_d_pC_per_N": 9.6, "largest_shear_d_pC_per_N": 19.3, "size_of_hydrostatic_d_pC_per_N": 0.0, "largest_longitudinal_g_mV_m_per_N": 135, "largest_thickness_coupling_k2_percent": 1.2, "largest_shear_thickness_coupling_k2_percent": 8.3, "largest_clamped_film_e31f_C_per_m2": 0.53, "largest_harvesting_figure_GPa": 4.3, "e_C_per_m2": {"e11": 0.31}, "d_pC_per_N": {"d11": 9.6}, "elastic_constants_GPa": {"C11": 123, "C12": 90.8, "C13": 57.5, "C33": 149, "C44": 13.9}}, "structure": {"cell": {"a": 6.143, "c": 3.411}, "sites": [["Ag", "2c", "1/3", "2/3", 0], ["Hf", "1b", 0, 0, 0.5], ["F", "3f", 0.2279, 0, 0], ["F", "3g", 0.664, 0, 0.5]], "relaxed_in": "r²SCAN", "starting_structure": "a calculated one, made by putting other elements into a structure from the Materials Project or the Crystallography Open Database and relaxing it with the learned potential PET-OMat"}, "ground_state": {"method": "r²SCAN", "program": "dft", "energy_above_hull_meV_per_atom": 15, "magnetic_order": "none"}, "notes_on_the_results": {"notes": ["The longitudinal e is largest in size along a, at +0.31 C/m². Of that, +0.18 comes from the electrons with the atoms held, and +0.13 from the atoms' shifts, to which the vibration at 296 cm⁻¹ (75% F and 25% Hf, by kinetic energy) gives +0.19.", "A plate's most nearly longitudinal thickness vibration has a coupling k² of up to 1.2%, with the plate's normal along a. Along it, the static permittivity with the cell held is 7.4, and the stiffness against stretching is 123 GPa. A shear thickness vibration's k² is up to 8.3%, with the normal along the lattice's [1 −1 0]. Its motion is along (x, y, z) = (0.50, 0.87, 0.00), with an e of 0.31 C/m² in size and a stiffness at zero field of 15.9 GPa. The static permittivity along that normal is 7.4.", "In a film that its substrate holds in the plane, the transverse coefficient e₃₁,f, which is the charge on its faces for a stretch in the plane, is up to 0.53 C/m² in size, with the film's normal along a. With that normal, e₃₁,f is −0.53 C/m² for a stretch along (x, y, z) = (0.00, 1.00, 0.00), against −0.14 for one across that. Of the −0.53, −0.32 comes from the electrons with the atoms held, and −0.21 from the atoms' shifts, to which the vibration at 296 cm⁻¹ (75% F and 25% Hf, by kinetic energy) gives −0.34. The harvesting figure e₃₁,f²/ε is up to 4.3 GPa, with the normal along a, where the film's relative permittivity is 7.5.", "In size, the largest longitudinal d is 9.6 pC/N, along a. The largest voltage coefficient g of a plate with electrodes on its faces, which is d over the free crystal's permittivity, both along its normal, is 135 mV m/N, along a. The largest shear coefficient of any cut is 19.3 pC/N in size, with the field along the lattice's [1 −1 0], and the shear in a plane that contains the field. The crystal isn't polar, so an equal pressure on all sides gives no polarisation.", "The remaining notes are on the crystal's structure and ground state.", "The crystal lies 15 meV per atom above another structure of this formula, one built by analogy with a form of K₂HfF₆, in space group C2/c."]}, "run_times": {"this_property": ["r²SCAN DFPT Γ-point phonons, permittivity and Born charges with their ground state (9 atoms, 112 k-points, further k-points of its own for the field's response): 44 s on 4 vCPUs (AMD EPYC).", "r²SCAN single point with Berry-phase polarisation, 5 runs (9 atoms, 128 k-points): 8 to 13 s each on 4 vCPUs (AMD EPYC), summing to 50 s.", "Together these used 6.3 vCPU-minutes."]}}